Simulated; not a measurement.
{"formula": "Na2MgHfS4", "space_group": "P2/m", "property": "relaxed structure and formation energy", "method": {"name": "r²SCAN", "program": "dft", "known_error": "On compounds other than oxides and halides in our tests, it missed measured formation enthalpies by 0.06 eV per atom and volumes by 1.6% on average. Its competing phases and elements may have used any of our builds. Put on one zero, their energies agreed within 0.13 meV per atom in nine of ten, but about one magnetic run in fifty ended in another state."}, "notes": ["A learned potential took the relaxation's first steps, and DFT finished it. No distortion of lower symmetry was looked for, except any that an order of spins or orbitals brings, so the crystal may be unstable against one.", "The values with spin–orbit coupling rest on a further run, with no atom moved. All the others leave it out.", "The hull is built from a list of measured and predicted phases of these elements, in the same method. Most of those were relaxed by a learned potential and then loosely by DFT, which in a few left the potential's cell as it was.", "In our tests the cohesive energies of 22 transition metals missed by 0.4 eV per atom on average, and a compound carries its elements' errors in proportion.", "A label such as Na1 counts that element's sites, in the structure's order.", "The formation energy is relative to bcc Na, hcp Mg, hcp Hf and orthorhombic S₈.", "Our list of phases has no other structure of this formula, so none was compared.", "The gap in r²SCAN is typically 20 to 30% too narrow, by our tests."], "structure": {"cell": {"a": 6.492, "b": 3.747, "c": 6.9, "beta": 108.17}, "sites": [["Na", "1a", 0, 0, 0], ["Na", "1e", 0.5, 0.5, 0], ["Mg", "1f", 0, 0.5, 0.5], ["Hf", "1g", 0.5, 0, 0.5], ["S", "2m", 0.2456, 0, 0.7138], ["S", "2n", 0.2679, 0.5, 0.2811]], "relaxed_in": "r²SCAN", "before_relaxation": {"source": "a calculated one from the Alexandria database", "space_group": "P2/m", "cell": {"a": 6.521, "b": 3.757, "c": 6.965, "beta": 108.07}, "sites": [["Na", "1a", 0, 0, 0], ["Na", "1e", 0.5, 0.5, 0], ["Mg", "1f", 0, 0.5, 0.5], ["Hf", "1g", 0.5, 0, 0.5], ["S", "2m", 0.2453, 0, 0.7123], ["S", "2n", 0.2692, 0.5, 0.2825]]}}, "values": {"formation_energy_eV_per_atom": -1.7, "energy_above_hull_meV_per_atom": 10, "cohesive_energy_eV_per_atom": 4.46, "band_gap_eV": 1.68, "gap_is_direct": true, "least_direct_gap_eV": 1.68, "density_g_per_cm3": 3.93, "volume_Å3_per_atom": 19.93, "magnetic_order": "none", "formation_energy_with_spin_orbit_eV_per_atom": -1.699, "band_gap_with_spin_orbit_eV": 1.65, "least_direct_gap_with_spin_orbit_eV": 1.65, "dimensions_of_bonding": 3, "is_polar": false, "nearest_neighbours_Å": {"Hf–S": 2.53, "Mg–S": 2.6, "Na–S": 2.8}, "neighbours": {"Na1": "6 S (4 at 2.86 and 2 at 2.90 Å) [NaS₆ octahedron, angles 82 to 98°]", "Na2": "6 S (2 at 2.80 and 4 at 2.85 Å) [NaS₆ octahedron, angles 81 to 99°]", "Mg": "6 S (4 at 2.60 and 2 at 2.64 Å) [MgS₆ octahedron, angles 86 to 94°]", "Hf": "6 S (2 at 2.53 and 4 at 2.58 Å) [HfS₆ octahedron, angles 87 to 93°]", "S1": "1 Hf at 2.53 Å, 2 Mg at 2.60 Å and 3 Na (2 at 2.85 and 1 at 2.90 Å)", "S2": "2 Hf at 2.58 Å, 1 Mg at 2.64 Å and 3 Na (1 at 2.80 and 2 at 2.86 Å)"}, "shortest_distances_of_other_pairs_Å": {"Na–Na": 3.75, "Mg–Mg": 3.75, "Hf–Hf": 3.75, "Mg–Hf": 3.75, "Na–Mg": 3.93, "Na–Hf": 3.93}, "lowest_mixture_of_other_formulas": [{"formula": "Na2HfS3", "space_group": "C2/m", "share_of_atoms": 0.75, "formation_energy_eV_per_atom": -1.72, "structure_is_by_analogy": true}, {"formula": "MgS", "space_group": "Fm-3m", "share_of_atoms": 0.25, "formation_energy_eV_per_atom": -1.677, "structure_is_from": "the Materials Project"}], "energy_above_that_mixture_meV_per_atom": 10}, "notes_on_the_results": {"notes": ["Through its 6 S, Na1 shares edges with 6 Na, 4 Mg and 2 Hf, and corners with 6 Hf. Through its 6 S, Na2 shares edges with 6 Na, 2 Mg and 4 Hf, and corners with 6 Mg. Through its 6 S, Mg shares edges with 6 Na, 2 Mg and 4 Hf, and corners with 6 Na. Through its 6 S, Hf shares edges with 6 Na, 4 Mg and 2 Hf, and corners with 6 Na.", "No moments survive from a start with parallel spins.", "The band gap is direct, at Γ."]}, "run_times": {"relaxation_and_ground_state": ["The learned potential PET-MAD, first guess at the structure, which DFT may not use (8 atoms): 18 s on 4 vCPUs (AMD EPYC).", "r²SCAN single point, 3 runs (8 atoms): from 7 s (36 k-points) to 16 s (240 k-points) on 4 vCPUs (Intel Xeon), summing to 36 s.", "r²SCAN relaxation (8 atoms, 54 k-points, 5 steps): 13 s on 4 vCPUs (Intel Xeon).", "r²SCAN single point with band energies, 2 runs (8 atoms, 54 k-points): 11 s (bands at 12 k-points) and 16 s (bands at 136 k-points) on 4 vCPUs (Intel Xeon).", "r²SCAN+SOC single point with band energies (8 atoms, 36 k-points, bands at 13 k-points): 19 s on 4 vCPUs (Intel Xeon).", "Together these used 7.5 vCPU-minutes."]}}